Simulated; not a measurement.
{"formula": "V4Si2CN", "space_group": "P-3m1", "property": "Bader charges", "method": {"name": "r²SCAN, with Bader's analysis of the density", "program": "our DFT code", "known_error": "In our tests on over 100 crystals, our DFT code's and VASP's mean charges of an element differed by 0.01 e in the median, and by about 0.3 e at most, in perchlorates, where our DFT code's match a calculation with all the electrons."}, "notes": ["A Bader charge is not an oxidation state: in a salt it's usually smaller, and in an alloy it also counts how the atoms share the space.", "Our own script averages the atoms' charges, and gives any maximum of the density on a bond between two like atoms of a non-metal or metalloid to those atoms.", "Electrons between the atoms, as in an electride, count as an atom's unless the density has a maximum there."], "structure": {"cell": {"a": 2.933, "c": 11.931}, "sites": [["V", "2d", "1/3", "2/3", 0.0934], ["V", "2d", "1/3", "2/3", 0.4097], ["Si", "2d", "1/3", "2/3", 0.7487], ["C", "1a", 0, 0, 0], ["N", "1b", 0, 0, 0.5]], "relaxed_in": "r²SCAN", "starting_structure": "a calculated one from the Open Quantum Materials Database"}, "values": {"mean_charges_e": {"V": 1.25, "Si": -0.8, "C": -1.71, "N": -1.71}, "mean_basin_volumes_Å3": {"V": 8.8, "Si": 16.8, "C": 10.4, "N": 9.6}}, "ground_state": {"method": "r²SCAN", "program": "our DFT code", "energy_above_hull_meV_per_atom": 121, "magnetic_order": "none"}, "run_times": {"this_property": ["Our DFT code, r²SCAN single point with Bader charges (8 atoms, 1,445 k-points): 21 s on 4 vCPUs (Intel Xeon)."]}}